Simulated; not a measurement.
{"formula": "Fe7C3", "space_group": "Pnma", "property": "relaxed structure and ground state", "method": {"name": "optB88-vdW", "program": "VASP 6.6.1", "in_general": "The crystal is relaxed with density functional theory in VASP, a plane-wave PAW code, using optB88-vdW, a nonlocal van der Waals functional, with spin. DFT starts from a learned potential's guess (PET-MAD or PET-OMat) where that lies near the starting structure, and from the starting structure too where the guess goes far. A few collinear magnetic orders are tried wherever a moment survives, and the relaxation keeps the starting symmetry unless such an order lowers it. All this is at 0 K, for perfectly ordered crystals, without zero-point energy, spin–orbit coupling or a Hubbard U. VASP gives the energies, forces and stresses, and our own optimiser moves the atoms and the cell, with the stress corrected for the finite cutoff.", "caveats": ["This functional's exchange is a GGA's, which makes a magnetic insulator's gap far too narrow, or closes it. In our test rev-vdW-DF2 gave NiCl₂ 1.0 eV, where HSE06 gave 4.2."]}, "notes": ["This functional's exchange is a GGA's, which makes a magnetic insulator's gap far too narrow, or closes it. In our test rev-vdW-DF2 gave NiCl₂ 1.0 eV, where HSE06 gave 4.2."], "structure": {"cell": {"a": 4.522, "b": 6.843, "c": 11.701}, "sites": [["Fe", "4c", 0.0825, 0.25, 0.1276], ["Fe", "4c", 0.2755, 0.25, 0.9116], ["Fe", "4c", 0.2957, 0.25, 0.6982], ["Fe", "8d", 0.0632, 0.0639, 0.3079], ["Fe", "8d", 0.2488, 0.5668, 0.015], ["C", "4c", 0.4695, 0.25, 0.0623], ["C", "8d", 0.0411, 0.0259, 0.8535]], "relaxed_in": "optB88-vdW", "starting_structure": "a calculated one from the Materials Project", "before_relaxation": {"space_group": "Pnma", "cell": {"a": 4.517, "b": 6.857, "c": 11.762}, "sites": [["Fe", "4c", 0.077, 0.25, 0.1279], ["Fe", "4c", 0.2754, 0.25, 0.9123], ["Fe", "4c", 0.3022, 0.25, 0.6994], ["Fe", "8d", 0.058, 0.0637, 0.309], ["Fe", "8d", 0.2476, 0.5663, 0.0162], ["C", "4c", 0.4674, 0.25, 0.0613], ["C", "8d", 0.0436, 0.0261, 0.8521]]}}, "values": {"volume_Å3_per_atom": 9.05, "density_g_per_cm3": 7.83, "formation_energy_eV_per_atom": 0.042, "band_gap_eV": 0.0, "magnetic_order": "ferromagnetic", "net_spin_moment_μB_per_formula_unit": 11.79, "largest_atomic_spin_moment_μB": 1.84}, "notes_on_the_results": {"notes": ["Relaxed Fe₇C₃: space group Pnma, 40 atoms in the primitive cell, 9.05 Å³ per atom, 7.83 g/cm³", "Neighbours: Fe1 has 3 C (1 at 1.91 and 2 at 1.98 Å) and 11 Fe at 2.47 to 2.78 Å. Fe2 has 3 C (1 at 1.97 and 2 at 1.98 Å) and 12 Fe at 2.49 to 2.82 Å. Fe3 has 2 C at 1.99 Å (101° apart) and 11 Fe at 2.49 to 2.69 Å [2 more C at 2.64 Å]. Fe4 has 3 C (1 at 1.97, 1 at 2.03 and 1 at 2.04 Å) and 11 Fe at 2.47 to 2.78 Å. Fe5 has 4 C at 2.00 to 2.45 Å and 11 Fe at 2.45 to 2.82 Å. C1 has 8 Fe (6 at 1.91 to 2.03 and 2 at 2.45 Å). C2 has 7 Fe at 1.97 to 2.20 Å.", "Formation energy: 0.042 eV per atom, from ferromagnetic bcc Fe (space group Im-3m) and graphite (space group P6_3/mmc).", "Magnetism: undecided, since a search that included doubled cells couldn't be completed, and an order in one may lie lower. The results here are for the lowest order that was found without doubling the cell, which is ferromagnetic, with a net moment of 11.79 μB per formula unit (μ₀M = 1.518 T). The moments within atomic spheres, whose radii are about 0.4 of each atom's shortest bond and so grow with it, are Fe1 1.38, Fe2 1.61, Fe3 1.66, Fe4 1.62, Fe5 1.84, C1 −0.10, C2 −0.12 μB.", "This is the lowest state found from 35 collinear starts (three more did not converge). On the structure relaxed from parallel spins, rougher runs with fewer k-points give the states these energies in meV per Fe, by the share of pairs that are opposed: parallel, 0; none of Fe5–Fe5 at 2.45 Å, all of Fe1–Fe4 at 2.47 Å and none of Fe3–Fe5 at 2.49 Å, +39; none of Fe5–Fe5 at 2.45 Å, all of Fe1–Fe4 at 2.47 Å and all of Fe3–Fe5 at 2.49 Å, +49; all of Fe5–Fe5 at 2.45 Å, none of Fe1–Fe4 at 2.47 Å and none of Fe3–Fe5 at 2.49 Å, +52. With each relaxed and with the full k-points, the best other state lies 35 meV per Fe higher. The list leaves out further states, from +64 up.", "Band gap (optB88-vdW): none, so it is a metal. The density of states at the Fermi level, averaged over about 0.1 eV, is 0.76 per eV per atom. Its spin polarisation is 41%, in favour of the minority spin."]}, "run_times": {"this_calculation": ["The learned potential PET-OMat, first guess at the structure, which DFT may not use (40 atoms): 9 s on 4 vCPUs (AMD EPYC).", "VASP, optB88-vdW single point, 39 runs (40 atoms): from 8.8 min (12 k-points, spin-polarised, light settings) to 5.3 h (72 k-points, spin-polarised, light settings) on 32 vCPUs, summing to 65 h.", "The learned potential PET-OMat, finite-difference Hessian to precondition DFT's relaxation, 4 runs (40 atoms): 10 to 16 s each on 4 vCPUs, summing to 46 s.", "VASP, optB88-vdW relaxation, 4 runs (40 atoms, 60 k-points, spin-polarised, 5 steps): 87 min to 2.2 h each on 32 vCPUs, summing to 7.1 h.", "VASP, optB88-vdW single point, with its SCF unconverged, 2 runs (40 atoms, 72 k-points, spin-polarised, light settings): 3.5 to 4.3 h each on 32 vCPUs (AMD EPYC).", "VASP, check of an input that wasn't run, unfinished: 1 s on 32 vCPUs (AMD EPYC).", "VASP, optB88-vdW single point, unfinished, 2 runs (80 atoms, spin-polarised, light settings): 10 h (36 k-points) and 10 h (40 k-points) on 32 vCPUs.", "VASP, optB88-vdW single point with band energies (40 atoms, 120 k-points, bands at 90 k-points, spin-polarised): 1.7 h on 32 vCPUs (AMD EPYC).", "Together these used 3239 vCPU-hours."]}}